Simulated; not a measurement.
{"formula": "Fe0.75Co0.25Pt", "space_group": "P4/mmm", "property": "random alloy", "of": {"alloy": "Fe1-xCoxPt", "x": 0.25}, "method": {"name": "r²SCAN on a special quasirandom cell of 64 atoms, at 0 K and without the entropy of mixing", "program": "The DFT code, and icet 4.0 for the arrangement", "known_error": "We have no test on such alloys, and in our tests on eight alloys of two metals, the mixing energy missed the measured or fitted one by 17 meV per atom on average, and by 48 in Cu–Au."}, "notes": ["The cell's spins were started in the ferromagnetic order that was found for FePt, but any on Co as they lie in CoPt. No other start was tried, so a lower state may exist, and a real alloy's spins may be disordered. The mixing energy is taken from each end member's own lowest state, which for CoPt is ferromagnetic.", "In our tests on metals, r²SCAN made strong magnets' moments 14% too large on average, and gave moments to many that have no magnetic order, which can also shift a mixing energy.", "Spin–orbit coupling is left out, though it is strong on Pt, and can change or remove the moments, and with them the order and any gap.", "The distances are means over each shared site's 12 nearest atoms.", "r²SCAN puts the magnetic metals Cr, Fe and Co too low in energy beside many of their compounds, so one that has been made can seem unstable, most of all where that element is among its competing phases. In our tests, the formation energies of CoSb, Co₂P, Zr₂Co, HfCo₂, FeGe, FeSi and Cr₃Si lay about 0.1 to 0.2 eV per atom above measured ones, but those of Pt's alloys with Cr or Fe (CrPt₃, FePt, FePt₃ and Fe₃Pt) lay about as far below."], "structure": {"cell": {"a": 2.727, "c": 3.713}, "sites": [[{"Fe": 0.75, "Co": 0.25}, "1a", 0, 0, 0], ["Pt", "1d", 0.5, 0.5, 0.5]], "relaxed_in": "r²SCAN", "starting_structure": "one between the relaxed FePt and CoPt, both begun in the structure of FePt, which is a measured one from the Crystallography Open Database"}, "values": {"mixing_energy_meV_per_atom": -20.5, "interaction_parameter_eV_per_shared_site": -0.218, "formation_energy_eV_per_atom": -0.31, "net_spin_moment_μB_per_atom": 1.66, "mean_sizes_of_spin_moments_in_atomic_spheres_μB": {"Co": 2.16, "Fe": 3.33, "Pt": 0.42}, "density_g_per_cm3": 15.14, "volume_Å3_per_atom": 13.81, "volume_above_vegards_law_percent": 0.3, "mean_nearest_neighbour_distances_Å": {"Fe–Fe": 2.77, "Fe–Co": 2.66, "Fe–Pt": 2.68, "Co–Co": 2.77, "Co–Pt": 2.68}}, "ground_state": {"method": "r²SCAN", "program": "dft", "energy_above_hull_meV_per_atom": 7}, "notes_on_the_results": {"notes": ["Among measured and predicted phases the hull is of FePt (P4/mmm) and FeCoPt2 (P4/mmm), and lies 27 meV per atom below the end members in this structure, from which the mixing energy is taken.", "The mixing energy takes the end members on the cell's own k-points, and would be −20.4 meV per atom with them on their usual meshes. In our tests on small cells of metals, the k-points left errors of up to 4 meV per atom in the mixing energy.", "The structure is the supercell's average, in FePt's symmetry, and the atoms lie up to 0.14 Å from its sites. A learned potential took the relaxation's first steps, and DFT finished it.", "The formation energy is relative to ferromagnetic fcc Co (lower in r²SCAN than its usual form), ferromagnetic bcc Fe and fcc Pt.", "Another structure of this formula, one from Alexandria in space group Pmma, lies 16 meV per atom above the crystal."]}, "run_times": {"this_property": ["r²SCAN single point, 26 runs: from 3 s (2 atoms, 294 k-points, spin-polarised) to 51 s (4 atoms, 1,372 k-points, spin-polarised, light settings) on 4 vCPUs, summing to 8.5 min.", "r²SCAN single point, 5 runs (spin-polarised): from 13 s (8 atoms, 648 k-points, light settings) to 54 s (2 atoms, 3,840 k-points) on 16 vCPUs, summing to 2.5 min.", "r²SCAN single point (8 atoms, 648 k-points, spin-polarised, light settings): 5 s on one H100 GPU.", "r²SCAN single point (64 atoms, 120 k-points, spin-polarised): 2.0 h on 32 vCPUs (AMD EPYC).", "r²SCAN relaxation, 7 runs (spin-polarised): from 24 s (4 atoms, 726 k-points, 5 steps) to 2.2 min (4 atoms, 640 k-points, 8 steps) on 4 vCPUs, summing to 6.3 min.", "r²SCAN relaxation, 6 runs (spin-polarised): from 25 s (2 atoms, 7,436 k-points, 5 steps) to 4.8 h (64 atoms, 48 k-points, 6 steps) on 16 vCPUs, summing to 4.8 h.", "r²SCAN single point with band energies, 2 runs (2 atoms, 7,776 k-points, spin-polarised): 26 s (bands at 603 k-points) and 37 s (bands at 643 k-points) on 4 vCPUs.", "r²SCAN single point with density of states (2 atoms, 5,324 k-points, spin-polarised): 51 s on 4 vCPUs (Intel Xeon Platinum 8375C).", "r²SCAN+SOC single point with density of states (2 atoms, 5,324 k-points): 25 s on 16 vCPUs (Intel Xeon).", "The learned potential PET-OMat, first guess at the structure, which DFT may not use (2 atoms): 11 s on 4 vCPUs (Intel Xeon).", "The learned potential PET-OMat, relaxations of the shaken end members, with the choice of their supercell (64 atoms): 26 s on 4 vCPUs (Intel Xeon).", "icet and the learned potential PET-OMat, search for a special quasirandom structure, and its relaxation to start DFT from (64 atoms): 23 s on 4 vCPUs (Intel Xeon).", "Together these used 144 vCPU-hours and 5 s of an H100.", "Of these, the runs added for a random alloy's supercell (methods run: r²SCAN, a learned potential) used 144 vCPU-hours and 5 s of an H100.", "A calculation may also rest on runs that weren't added for it.", "Its runs, timed or not, include those on its pure end members."]}}